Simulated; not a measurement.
{"formula": "C15H23NO", "space_group": "C2", "property": "band gap", "method": {"name": "HSE06, without phonons or spin–orbit coupling, but for the values that name the coupling", "program": "dft", "known_error": "In our tests on crystals of molecules or rare-gas atoms, HSE06's gap was 2 to 4.6 eV narrower than our G₀W₀'s and 3.8 narrower than one measured band gap, though 0.3 above one edge of absorption."}, "notes": ["Coordinates of k are in the reciprocal axes of the conventional cell."], "values": {"band_gap_eV": 5.09, "gap_type": "indirect", "valence_top_at": "zone-boundary point k = (1, 0, 0)", "conduction_bottom_at": "Γ", "least_direct_gap_eV": 5.13, "least_direct_gap_at": "Γ", "band_gap_with_spin_orbit_eV": 5.09}, "structure": {"cell": {"a": 15.991, "b": 5.78, "c": 14.488, "beta": 95.82}, "sites": [["C", "4c", 0.0288, -0.0047, 0.2134], ["C", "4c", 0.065, 0.0478, 0.3847], ["C", "4c", 0.0784, 0.3778, 0.2758], ["C", "4c", 0.0871, 0.1159, 0.2884], ["C", "4c", 0.1022, 0.4572, 0.9253], ["C", "4c", 0.1091, 0.6279, 0.5954], ["C", "4c", 0.1323, 0.2437, 0.9584], ["C", "4c", 0.1472, 0.5849, 0.8658], ["C", "4c", 0.176, 0.2517, 0.6483], ["C", "4c", 0.1906, 0.4916, 0.6108], ["C", "4c", 0.2077, 0.1591, 0.9316], ["C", "4c", 0.2224, 0.5, 0.838], ["C", "4c", 0.2307, 0.1395, 0.2258], ["C", "4c", 0.2523, 0.2867, 0.8717], ["C", "4c", 0.2447, 0.1338, 0.3297], ["H", "4c", 0.0004, 0.0958, 0.3937], ["H", "4c", 0.0358, 0.0555, 0.7851], ["H", "4c", 0.0143, 0.4279, 0.2867], ["H", "4c", 0.0308, 0.8083, 0.2235], ["H", "4c", 0.0432, 0.5245, 0.9449], ["H", "4c", 0.0478, 0.034, 0.1447], ["H", "4c", 0.0719, 0.8611, 0.3947], ["H", "4c", 0.0609, 0.5259, 0.5551], ["H", "4c", 0.0867, 0.6744, 0.6616], ["H", "4c", 0.1069, 0.1358, 0.4378], ["H", "4c", 0.0973, 0.1428, 0.0046], ["H", "4c", 0.0887, 0.4309, 0.2054], ["H", "4c", 0.121, 0.4753, 0.3252], ["H", "4c", 0.1187, 0.787, 0.5573], ["H", "4c", 0.1239, 0.7518, 0.8405], ["H", "4c", 0.1408, 0.2587, 0.7088], ["H", "4c", 0.14, 0.1512, 0.5943], ["H", "4c", 0.1893, 0.7218, 0.1505], ["H", "4c", 0.2317, -0.006, 0.9578], ["H", "4c", 0.2134, 0.3111, 0.1989], ["H", "4c", 0.2336, 0.2992, 0.3623], ["H", "4c", 0.2357, 0.1652, 0.6684], ["H", "4c", 0.2507, 0.822, 0.4821], ["O", "4c", 0.2212, 0.4704, 0.5202], ["N", "4c", 0.1724, 0.0225, 0.2806]], "relaxed_in": "r²SCAN+rVV10", "starting_structure": "a measured one from the Crystallography Open Database"}, "ground_state": {"method": "r²SCAN+rVV10", "program": "dft", "energy_above_hull_meV_per_atom": 131, "band_gap_eV": 4.11, "magnetic_order": "none"}, "notes_on_the_results": {"notes": ["Spin–orbit coupling doesn't change the gap in r²SCAN on this structure, and so is taken not to change HSE06's.", "The remaining notes are on the crystal's structure and ground state.", "Its volume ends 7% smaller than in the measured structure from which it began. The calculation leaves out thermal and zero-point expansion."]}, "run_times": {"this_property": ["HSE06 single point with band energies (80 atoms, 12 k-points, bands at 5 k-points): 42 s on 32 vCPUs (Intel Xeon).", "r²SCAN single point, 2 runs (80 atoms): 14 s (16 k-points) and 43 s (80 k-points) on 16 vCPUs (Intel Xeon).", "r²SCAN single point with band energies, 2 runs (80 atoms, 16 k-points): 28 s (bands at 25 k-points) and 45 s (bands at 39 k-points) on 16 vCPUs (Intel Xeon).", "r²SCAN+SOC single point with band energies (80 atoms, 16 k-points, with a search for the band edges over many further k-points): 3.6 min on 16 vCPUs (Intel Xeon).", "Together these used 1.9 vCPU-hours.", "Of these, the runs added for a study of the band edges with spin–orbit coupling (methods run: r²SCAN, r²SCAN+SOC) used 93 vCPU-minutes.", "A calculation may also rest on runs that weren't added for it."]}}